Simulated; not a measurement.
{"formula": "LaCl3", "space_group": "P6_3/m", "property": "spin–orbit splittings at the band edges", "method": {"name": "r²SCAN with spin–orbit coupling", "program": "dft", "known_error": "In our tests on 11 semiconductors with no atom heavier than tellurium, r²SCAN's split-off energies were typically 5% under the measured ones (in Carrier and Wei, arXiv:cond-mat/0403409), while its gaps are usually too narrow, and its spin splittings have had only one test against measurement (Sakano et al., arXiv:1205.3005)."}, "notes": ["The bands, and so the gap, were made self-consistent with spin–orbit coupling, with no atom moved.", "The crystal has an inversion, which with time reversal keeps every level twofold, so no band's spins are split.", "The remaining notes are on the crystal's structure and ground state.", "The gap of a halide in r²SCAN+rVV10 is typically 25 to 35% too narrow, by our tests."], "caution": "The crystal's structure or ground state is in some doubt; see the notes after the results.", "structure": {"cell": {"a": 7.461, "c": 4.37}, "sites": [["La", "2c", "1/3", "2/3", 0.25], ["Cl", "6h", 0.3861, 0.0859, 0.25]], "relaxed_in": "r²SCAN+rVV10", "starting_structure": "a calculated one from the Materials Project"}, "values": {"r²SCAN_gap_without_the_coupling_eV": 4.42, "r²SCAN_gap_with_the_coupling_eV": 4.35, "valence_top_at": "Γ", "conduction_bottom_at": "A", "valence_spin_splitting_meV": 0, "valence_spin_splitting_coefficient_α_eV_Å": 0, "conduction_spin_splitting_meV": 0, "conduction_spin_splitting_coefficient_α_eV_Å": 0}, "measured": ["Measured: band gap 7.0 eV.", "Measured: optical gap 6.53 eV (10 K, luminescence excitation spectrum)."], "ground_state": {"method": "r²SCAN+rVV10", "program": "dft", "energy_above_hull_meV_per_atom": 0, "magnetic_order": "none"}, "notes_on_the_results": {"notes": ["Without the coupling, neither edge is a threefold level that lies clear of the other bands, so no split-off energy is given.", "The remaining notes are on the crystal's structure and ground state.", "Learned potentials relaxed some other structures of this formula and put them higher, and DFT didn't calculate them, so one may still be lower."]}, "run_times": {"this_property": ["r²SCAN single point, 2 runs (8 atoms): 5 s (54 k-points) and 7 s (225 k-points) on 4 vCPUs (AMD EPYC).", "r²SCAN single point with band energies, 2 runs (8 atoms, 54 k-points): 6 s (bands at 13 k-points) and 10 s (bands at 50 k-points) on 4 vCPUs (AMD EPYC).", "r²SCAN+SOC single point with band energies (8 atoms, 54 k-points, with a search for the band edges over many further k-points): 7 s on 16 vCPUs (AMD EPYC).", "Together these used 3.7 vCPU-minutes."]}}